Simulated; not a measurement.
{"formula": "Y3Ga5O12", "space_group": "Ia-3d", "property": "relaxed structure and ground state", "method": {"name": "PBEsol", "program": "dft", "in_general": "The crystal is relaxed with density functional theory in a plane-wave PAW code, using PBEsol, a GGA functional, with spin. DFT starts from a learned potential's guess (PET-MAD or PET-OMat) where that lies near the starting structure, and from the starting structure too where the guess goes far. A few collinear magnetic orders are tried wherever a moment survives, and the relaxation keeps the starting symmetry unless such an order lowers it. All this is at 0 K, for perfectly ordered crystals, without zero-point energy, spin–orbit coupling, a Hubbard U or long-range dispersion forces."}, "structure": {"cell": {"a": 12.26}, "sites": [["Y", "24c", 0.125, 0, 0.25], ["Ga", "16a", 0, 0, 0], ["Ga", "24d", 0.375, 0, 0.25], ["O", "96h", 0.027, 0.0562, 0.6501]], "relaxed_in": "PBEsol", "starting_structure": "a measured one from the Crystallography Open Database", "before_relaxation": {"space_group": "Ia-3d", "cell": {"a": 12.273}, "sites": [["Y", "24c", 0.125, 0, 0.25], ["Ga", "16a", 0, 0, 0], ["Ga", "24d", 0.375, 0, 0.25], ["O", "96h", 0.0274, 0.0546, 0.6493]]}}, "values": {"volume_Å3_per_atom": 11.52, "density_g_per_cm3": 5.82, "formation_energy_eV_per_atom": -2.636, "band_gap_eV": 3.53, "least_direct_gap_eV": 3.53, "magnetic_order": "none"}, "measured": ["Measured at an unlisted temperature: a = 12.273 Å (Nakatsuka et al., Acta Crystallographica B, 1995; COD 2101373). The relaxed volume is 0.3% smaller. In the measured cell, the relaxed fractional coordinates put every atom within 0.03 Å of its measured place."], "notes_on_the_results": {"notes": ["Relaxed Y₃Ga₅O₁₂: space group Ia-3d, 80 atoms in the primitive cell, 11.52 Å³ per atom, 5.82 g/cm³", "Neighbours: Y has 8 O (4 at 2.33 and 4 at 2.42 Å). Ga1 has 6 O at 1.99 Å [GaO₆ octahedron, angles 84 to 96°]. Ga2 has 4 O at 1.85 Å [GaO₄ tetrahedron, angles 99 to 115°]. O has 2 Ga at 1.85 and 1.99 Å (126° apart) and 2 Y at 2.33 and 2.42 Å. The shortest Y–Ga distance is 3.07 Å, Ga–Ga 3.43 Å and Y–Y 3.75 Å.", "Formation energy: −2.636 eV per atom, from hcp Y (space group P6_3/mmc), α-Ga (space group Cmce) and O₂ molecules.", "Magnetism: no moments survive from a start with parallel spins.", "Band gap (PBEsol): 3.53 eV, direct, at Γ."]}, "run_times": {"this_calculation": ["The learned potential PET-MAD, first guess at the structure, which DFT may not use (80 atoms): 13 s on 4 vCPUs (AMD EPYC).", "PBEsol single point, 2 runs (80 atoms): 18 s (4×4×4 k-mesh) and 34 s (3×3×3 k-mesh, spin-polarised) on 16 vCPUs (AMD EPYC).", "PBEsol relaxation (80 atoms, 3×3×3 k-mesh, 6 steps): 54 s on 16 vCPUs (AMD EPYC).", "PBEsol single point with band energies, 2 runs (80 atoms, 3×3×3 k-mesh): 12 s (bands at 2 k-points) and 20 s (bands at 8 k-points) on 16 vCPUs (AMD EPYC).", "Together these used 38 vCPU-minutes."]}}